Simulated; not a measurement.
{"formula": "Al2GeBr8", "space_group": "C2/m", "property": "refractive index and optical absorption", "method": {"name": "r²SCAN+rVV10 by independent particles, moved to HSE06's gap, without excitons, local fields, phonons or spin–orbit coupling", "program": "dft", "known_error": "In our tests on 54 crystals with direct gaps over 1.2 eV, it missed the refractive index measured below the gap by 3% on average, while Abbe numbers were about a quarter too high, and absorption near the edge was often only half the measured."}, "notes": ["Local fields would lower the index and the absorption most for light polarised perpendicular to its chains.", "The onsets rest on HSE06's gap, which is too narrow in such halides, and leave out excitons, which lower a real edge and so take back part of that error. In our tests on five, that gap lay from 1.5 eV under the measured edge of absorption to 0.3 above it.", "Coordinates of k are in the reciprocal axes of the conventional cell.", "The remaining notes are on the crystal's structure and ground state.", "The gap of a halide in r²SCAN+rVV10 is typically 25 to 35% too narrow, by our tests."], "caution": "The crystal's structure or ground state is in some doubt; see the notes after the results.", "values": {"refractive_index_at_long_wavelengths": 1.94, "electronic_permittivity": 3.77, "refractive_index_at_589_nm": 2.01, "refractive_index_at_589_nm_by_polarisation": {"along b": 1.94, "at 31° from c": 2.03, "at 27° from a": 2.05}, "birefringence_at_long_wavelengths": 0.093, "birefringence_at_589_nm": 0.106, "abbe_number": 20, "onset_of_direct_absorption_at_1_per_μm_eV": 4.4, "onset_above_band_gap_eV": 0.16, "onset_of_direct_absorption_at_10_per_μm_eV": 4.43, "direct_absorption_at_589_nm_per_μm": 0, "efficiency_of_an_ideal_solar_cell_0.5_μm_thick_by_direct_absorption_percent": 0.0}, "structure": {"cell": {"a": 13.546, "b": 8.077, "c": 6.407, "beta": 94.47}, "sites": [["Al", "4i", 0.1807, 0, 0.6294], ["Ge", "2a", 0, 0, 0], ["Br", "4i", 0.1771, 0, 0.2654], ["Br", "4i", 0.3418, 0, 0.7522], ["Br", "8j", 0.0927, 0.2267, 0.7466]], "relaxed_in": "r²SCAN+rVV10", "starting_structure": "a calculated one from the Open Quantum Materials Database"}, "ground_state": {"method": "r²SCAN+rVV10", "program": "dft", "energy_above_hull_meV_per_atom": 11, "magnetic_order": "none"}, "notes_on_the_results": {"notes": ["Every transition is moved up by 0.60 eV, which makes the least direct gap 4.40 eV, as in HSE06. The band gap in HSE06 is 4.24 eV, and without phonons nothing is absorbed between the two.", "The transition across r²SCAN+rVV10's least direct gap, at the zone-boundary point k = (0.5, 0.5, −0.5), is allowed: its Kane energy 2|p|²/m is 1.26 eV, as a mean over polarisations.", "The polarisations' onsets lie close together: their spread, from where one reaches 1 per μm to where all do, is 0.05 eV.", "Up to 11 eV, the mean ε₂, smoothed by 0.1 eV, has 6 peaks, of which the lowest in energy and the most prominent are 4.5 at 4.6 eV, 4.9 at 5.1 eV, 3.6 at 5.8 eV and 5.1 at 9.6 eV.", "The remaining notes are on the crystal's structure and ground state.", "The crystal's relaxation moved far from the starting structure.", "The crystal lies 11 meV per atom above another structure of this formula, one built by analogy with a form of Al₂VCl₈, in space group C2/c."]}, "run_times": {"this_property": ["HSE06 single point with band energies (11 atoms, 18 k-points, bands at 6 k-points): 10 s on 16 vCPUs (AMD EPYC).", "r²SCAN+rVV10 single point with independent-particle optics (11 atoms, 48 k-points, 12-point k-mesh for the optics, 99 bands, k·p interpolation between the k-points): 48 s on 4 vCPUs (Intel Xeon).", "r²SCAN+rVV10 single point with independent-particle optics (11 atoms, 48 k-points, 1 k-point for the optics, 30 empty bands): 42 s on 4 vCPUs (Intel Xeon).", "Together these used 8.7 vCPU-minutes."]}}